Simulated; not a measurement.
{"formula": "BaCa5Mg4", "space_group": "P4/mmm", "property": "plasma frequency and Fermi velocity", "method": {"name": "r²SCAN", "program": "The DFT code and BoltzTraP2 26.3.1", "known_error": "In our tests on 28 metals, its plasma frequencies missed the measured ones by 13% in the median and were mostly too high, most of all in the magnets Fe and FeSn, at 1.7 and 2.6 times the measured."}, "notes": ["BoltzTraP2 interpolated the bands from 2604 irreducible k-points. The sums over the Fermi surface are at 300 K, without spin–orbit coupling. The plasma frequency is Drude's, unscreened. All electrons are taken to have one mean free path λ, which isn't calculated. Correlations that make electrons heavier are left out."], "structure": {"cell": {"a": 3.994, "c": 22.369}, "sites": [["Ba", "1a", 0, 0, 0], ["Ca", "1d", 0.5, 0.5, 0.5], ["Ca", "2h", 0.5, 0.5, 0.1469], ["Ca", "2h", 0.5, 0.5, 0.3239], ["Mg", "2g", 0, 0, 0.2363], ["Mg", "2g", 0, 0, 0.413]], "relaxed_in": "r²SCAN", "starting_structure": "a calculated one from the Alexandria database"}, "values": {"plasma_frequency_eV": 3.83, "rms_fermi_velocity_1e5_m_per_s": 4.97, "resistivity_times_mean_free_path_1e-16_ohm_m2": 18.6, "lowest_plasma_frequency_eV": 2.65, "highest_plasma_frequency_eV": 4.3, "resistivity_times_mean_free_path_along_best_axis_1e-16_ohm_m2": 15.4, "resistivity_times_mean_free_path_along_worst_axis_1e-16_ohm_m2": 32.5}, "ground_state": {"method": "r²SCAN", "program": "dft", "energy_above_hull_meV_per_atom": 28, "magnetic_order": "none"}, "notes_on_the_results": {"notes": ["The plasma frequency is 4.30 eV in the ab plane and 2.65 along c, with a root mean square of 3.83. On their own k-mesh, these sums have 0.81 states per eV and atom at the Fermi level.", "The resistivity times λ is 15.4 × 10⁻¹⁶ Ω m² in the ab plane and 32.5 along c, with a harmonic mean of 18.6."]}, "run_times": {"this_property": ["r²SCAN single point with band energies (10 atoms, 128 k-points, bands at 40 k-points): 24 s on 4 vCPUs (AMD EPYC).", "r²SCAN single point with band energies, 11 runs (10 atoms, 128 k-points): from 11 s (bands at 77 k-points) to 36 s (bands at 1,302 k-points) on 16 vCPUs (AMD EPYC), summing to 3.8 min.", "BoltzTraP2, band interpolation and Boltzmann transport, 6 runs (10 atoms, 12 bands): from 4 s (40 irreducible k-points) to 48 s (2,604 irreducible k-points) on 4 vCPUs (Intel Xeon), summing to 78 s.", "Together these used 68 vCPU-minutes."]}}